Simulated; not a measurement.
{"property": "formation energy and charge levels of a defect in a 2D semiconductor or insulator", "host": "monolayer WS₂ (2H) under 4% biaxial tension", "formula": "WS2", "defect": "Ru on a site of W", "symbol": "Ru_W", "series": ["Atoms on a site of W, in monolayer WS₂ under 4% biaxial tension, with what is put in changing", "Ru_W in monolayer WS₂, with the biaxial strain changing"], "method": "Plane-wave PAW DFT in our DFT code, on a free-standing monolayer that repeats only in its plane, with no symmetry and no vibrations. r²SCAN+rVV10 made 80 rough relaxations in a cell of 48 sites at one k-point, from different sites, remade bonds, random moves and net spins, and from the lowest neutral shapes among 120 relaxations in a learned potential. The search had no starts from the learned potential PET-MAD. In 3,051 other cases its starts gave a neutral form over 0.1 eV (4% of a typical gap) below the other first starts' in 1.0%, and such a form of another defect in 2.4%. That test covered only neutral states. r²SCAN+rVV10 relaxed the lowest few at each charge in the main cell of 108 sites at Γ, and HSE06, which has no dispersion here, relaxed the lowest few of those, and each charge's shape at the next. r²SCAN+rVV10 also tried HSE06's lowest. rev-vdW-DF2 relaxed only r²SCAN+rVV10's lowest, or failing that HSE06's. Each of these three functionals has its own lattice, which is strained and held. Forces were brought under 0.025 eV/Å. The charges from −2 to +2 were tried. The screened hybrid is a single point on HSE06's structure. It is r²SCAN with a share of exact exchange that follows the sheet's calculated screening, from 6% at short range to 100% at long range. Spin–orbit coupling is only in the values that name it, which are single points with any moment along the normal. Each listed charge's lowest state in the main cell was tested by our DFT code's search for lower electronic states. A charged cell is corrected to a lone defect by our own form of the dielectric-slab correction (after Komsa and others, Phys. Rev. X 4, 031044), with r²SCAN+rVV10's static polarisabilities and the far atoms' potentials.", "lab_check_and_known_error": "This kind missed its lab check for levels, sites and ionisation energies, and passed it for the type of doping. The levels were measured by tunnelling in Mo and W dichalcogenides on substrates, while these sheets are free, and are themselves uncertain by 0.1 to 0.35 eV. With spin–orbit shifts added, HSE06's one-electron levels missed 21 measured depths by 0.30 eV on average (14% of the gap, against a mark of 10%), mostly by being shallower, and ordered 87% of clearly different pairs rightly. Its charge transition levels missed 12 by 0.29 eV (15%), the screened hybrid's by 0.27 (14%), and both ordered only 55% rightly. HSE06 had the measured type of doping in 24 of 26 cases, and the site, shape or spin in 10 of 14, some of them measured on thicker crystals, and two hosts' ionisation energies missed by 3% on average. Before doubtful measurements were set aside those were 25 of 29, 10 of 15 and, for three hosts, 6%. No formation energy was checked against a measurement. In r²SCAN+rVV10, and mostly in Mo and W dichalcogenides, a cell about twice as large moved formation energies and levels by 0.02 eV on average (under 1% of the mean energy or gap), though a shallow carrier's can move by 0.2. In that functional VASP repeated 49 formation energies to 0.02 eV on average (0.7% of their mean size), and 99 levels to under 0.01 eV (0.3% of the gap). In 59 cases from across this kind, a search with three times the starts found an HSE06 state that was over 0.1 eV lower (4% of a typical gap) at 10 of 195 charges, by up to 0.85 eV, though at none in a Mo or W dichalcogenide.", "definitions": "A defect counts as named while its guests stay near their sites and no other atom leaves its own by most of a bond. Other defects of the same atoms, such as swaps, weren't searched in full. Charge transition levels are thermodynamic, between the lowest shapes and spins found at each charge, and include the weakly screened energy of charging a sheet in vacuum. Of the band gaps, only the screened hybrid's and G₀W₀'s have that energy too, so a level just beyond another method's edge (a negative depth) can be inside a free sheet's gap. The screened hybrid's depths can be a few tenths of an eV too large, as its gap is mostly wider than G₀W₀'s and lacks spin–orbit coupling. A substrate or a dielectric would narrow the gap, and make donors and acceptors shallower. A carrier spreads over the cell if its mean weight on the outer half of the atoms is over 60% of that on all. A charge that is only such a carrier isn't counted, and a method that doesn't hold a charge has no value for its levels. A defect that is positive at mid-gap acts as a donor, and one that is negative as an acceptor, while a neutral one may still be a deep trap. There two charges are given where a level lies within 0.1 eV, and a neutral defect's spread carrier counts as given up. The screening length is 2π times the in-plane polarisability. One-electron levels are Kohn–Sham eigenvalues above that method's valence band, aligned by the far atoms with no charge correction. They're among the ten bands on either side of the last filled one, less those that spread over the cell. Without spin or spin–orbit coupling each holds two electrons. HSE06's solid reservoirs have r²SCAN+rVV10's cells, which are scaled to its own minimum unless they hold layers, chains or molecules. In a limit that is rich in one of the host's elements, the monolayer sets the other's, and no further compound is considered. A method in which the monolayer is unstable against its elements has no such limits. Heights count from the bent sheet, and nearest atoms are in Å from the defect's middle, with z along the normal. Moments are Hirshfeld's. A small v is a vacancy.", "notes": ["HSE06 suits metals poorly, so its formation energies that rest on metallic Ru are less sure, though the levels don't rest on that. In HSE06, r²SCAN+rVV10 and rev-vdW-DF2 that metal has a cohesion of about 5.3, 6.7 and 7.2 eV an atom.", "In HSE06 the level to the charge +2 lies well inside the valence band, and isn't listed.", "In HSE06 the level to the charge -2 lies well inside the conduction band, and isn't listed."], "host_values": {"lattice_constants_Å": {"HSE06": [3.285], "r²SCAN+rVV10": [3.297], "rev-vdW-DF2": [3.3]}, "bonds_in_HSE06_Å": {"W–S": [2.43]}, "band_gap_eV": {"HSE06": 1.38, "screened hybrid": 1.91, "r²SCAN+rVV10": 1.02, "rev-vdW-DF2": 1.01, "r²SCAN+rVV10 with spin–orbit coupling": 0.99}, "valence_band_from_the_vacuum_eV": {"HSE06": -5.89, "screened hybrid": -6.17, "r²SCAN+rVV10": -5.69, "rev-vdW-DF2": -5.74, "r²SCAN+rVV10 with spin–orbit coupling": -5.67}, "static_screening_length_in_r²SCAN+rVV10_Å": 41.2, "formation_energy_eV_per_formula_unit": {"HSE06": -2.58, "r²SCAN+rVV10": -2.39, "rev-vdW-DF2": -2.34}}, "formation_energy_when_neutral_eV": {"from hcp Ru and bcc W": {"HSE06": 2.47, "r²SCAN+rVV10": 2.62, "rev-vdW-DF2": 2.6}, "on the two limits": "They are lower bounds, since a guest's own compounds with the host's elements may form first, which can raise them by several eV.", "W-rich, with Ru from hcp Ru": {"HSE06": 2.47, "r²SCAN+rVV10": 2.62, "rev-vdW-DF2": 2.6}, "S-rich, with Ru from hcp Ru": {"HSE06": -0.11, "r²SCAN+rVV10": 0.23, "rev-vdW-DF2": 0.26}}, "charge_with_the_Fermi_level_at_mid_gap": {"HSE06": "0", "screened hybrid": "0", "r²SCAN+rVV10": "0", "rev-vdW-DF2": "0"}, "charges_stable_within_the_gap": {"HSE06": [1, 0], "screened hybrid": [1, 0, -1]}, "charge_transition_levels": [{"transition": "(+1/0)", "from_the_vacuum_eV": {"HSE06": -5.55, "screened hybrid": -5.5, "r²SCAN+rVV10": -5.5, "rev-vdW-DF2": -5.58, "r²SCAN+rVV10 with spin–orbit coupling": -5.49}, "above_the_valence_band_eV": {"HSE06": 0.34, "screened hybrid": 0.66, "r²SCAN+rVV10": 0.19, "rev-vdW-DF2": 0.15, "r²SCAN+rVV10 with spin–orbit coupling": 0.18}, "below_the_conduction_band_eV": {"HSE06": 1.04, "screened hybrid": 1.24, "r²SCAN+rVV10": 0.82, "rev-vdW-DF2": 0.85, "r²SCAN+rVV10 with spin–orbit coupling": 0.81}}, {"transition": "(0/-1)", "caution": "Some of these results are doubtful; see the notes after them.", "from_the_vacuum_eV": {"HSE06": -4.43, "screened hybrid": -4.45, "r²SCAN+rVV10": -4.51, "rev-vdW-DF2": -4.52, "r²SCAN+rVV10 with spin–orbit coupling": -4.51}, "above_the_valence_band_eV": {"HSE06": 1.45, "screened hybrid": 1.71, "r²SCAN+rVV10": 1.18, "rev-vdW-DF2": 1.22, "r²SCAN+rVV10 with spin–orbit coupling": 1.16}, "below_the_conduction_band_eV": {"HSE06": -0.07, "screened hybrid": 0.19, "r²SCAN+rVV10": -0.17, "rev-vdW-DF2": -0.21, "r²SCAN+rVV10 with spin–orbit coupling": -0.18}, "notes_on_the_results": {"caution": ["The defect overlaps its images, so this value depends on the cell's size. In r²SCAN+rVV10 it moves by +0.12 eV from Γ to the zone's boundary."]}}], "agreement_of_the_methods": "HSE06, r²SCAN+rVV10 and rev-vdW-DF2 agree on the sign of the formation energy from the elements, and span 0.15 eV, or 6% of the largest. HSE06, screened hybrid, r²SCAN+rVV10 and rev-vdW-DF2 agree on its charge at mid-gap. From the vacuum, the 4 functionals' (+1/0) levels span 0.08 eV, or 6% of HSE06's gap. From the vacuum, the 4 functionals' (0/-1) levels span 0.09 eV, or 7% of HSE06's gap.", "states": [{"charge": 1, "method": "HSE06", "net_spin_μB": 1, "structure": "One Ru lies 0.18 Å sideways from a site of W, with 6 S at 2.37 (×2) and 2.42 (×4) Å and 6 W at 3.17 (×2), 3.28 (×2) and 3.50 (×2) Å.", "largest_moments_μB": ["W 0.34", "W 0.34", "Ru 0.22"], "Bader_charges_e": ["Ru +0.60"], "one_electron_levels_in_the_gap_eV": {"HSE06": ["0.02: up, filled, 56% on W, 34% on S, 10% on Ru", "1.12: up, empty, 61% on W, 26% on S, 13% on Ru", "1.04: down, empty, 67% on W, 25% on S, 8% on Ru", "1.21: down, empty, 49% on W, 30% on S, 22% on Ru"], "r²SCAN+rVV10 with spin–orbit coupling": ["0.13: filled", "0.64: empty", "0.68: empty", "0.75: empty", "0.82: empty", "0.91: empty", "0.96: empty"]}, "charge_correction_eV": 0.72, "nearest_atoms": ["Ru 0.00 0.00 -0.01", "S -0.18 1.92 1.45", "S -1.76 -0.80 1.45", "S -0.18 1.92 -1.46", "S -1.76 -0.80 -1.46", "S 1.57 -0.91 1.51", "S 1.58 -0.91 -1.52", "W 1.55 -2.77 0.00", "W 3.17 0.05 0.00", "W -1.80 -2.74 0.00", "W 1.47 2.93 0.00", "W -1.86 2.97 0.00", "W -3.50 0.12 0.00"]}, {"charge": 0, "method": "HSE06", "net_spin_μB": 0, "structure": "One Ru lies 0.29 Å sideways from a site of W, with 6 S at 2.34 (×2) and 2.42 (×4) Å and 6 W at 3.09 (×2), 3.26 (×2) and 3.64 (×2) Å.", "Bader_charges_e": ["Ru +0.59"], "one_electron_levels_in_the_gap_eV": {"HSE06": ["0.29: filled, 59% on W, 31% on S, 10% on Ru", "1.28: empty, 65% on W, 23% on S, 12% on Ru"], "r²SCAN+rVV10 with spin–orbit coupling": ["0.38 (×2): filled", "0.85 (×2): empty"]}, "nearest_atoms": ["Ru 0.00 0.00 0.00", "S 1.83 -0.69 1.42", "S 0.32 1.93 1.42", "S 1.83 -0.69 -1.43", "S 0.32 1.93 -1.43", "S -1.53 -0.88 1.53", "S -1.53 -0.88 -1.54", "W -3.09 0.09 -0.01", "W -1.47 -2.72 0.00", "W -1.35 2.96 0.00", "W 1.89 -2.65 0.00", "W 3.63 0.25 0.00", "W 2.03 3.02 0.00"], "next_states_found": [{"higher_by_eV": {"HSE06": 0.15}, "net_spin_μB": 2, "structure": "One Ru lies 0.16 Å sideways from a site of W, with 6 S at 2.39 (×4) and 2.42 (×2) Å and 6 W at 3.17 (×2), 3.37 (×2) and 3.46 (×2) Å."}, {"higher_by_eV": {"HSE06": 0.2}, "net_spin_μB": 0, "structure": "One Ru lies 0.17 Å sideways from a site of W, with 6 S at 2.39 (×4) and 2.42 (×2) Å and 6 W at 3.16 (×2), 3.37 (×2) and 3.47 (×2) Å. Its moments are opposed (a broken-symmetry state), so this isn't a true gap between multiplets."}]}, {"charge": -1, "method": "HSE06", "net_spin_μB": 1, "structure": "One Ru lies 0.28 Å sideways from a site of W, with 6 S at 2.35 (×2), 2.40 (×2) and 2.42 (×2) Å and 6 W at 3.07, 3.16, 3.22, 3.40, 3.60 and 3.64 Å.", "largest_moments_μB": ["W 0.38", "Ru 0.25", "W 0.06", "W 0.05"], "Bader_charges_e": ["Ru +0.63"], "one_electron_levels_in_the_gap_eV": {"HSE06": ["0.44: up, filled, 56% on W, 31% on S, 13% on Ru", "0.84: up, filled, 60% on W, 27% on S, 14% on Ru", "0.49: down, filled, 57% on W, 30% on S, 13% on Ru"], "r²SCAN+rVV10 with spin–orbit coupling": ["0.50: filled", "0.56: filled", "0.75: filled"]}, "charge_correction_eV": 0.7, "nearest_atoms": ["Ru 0.00 0.00 0.00", "S -0.23 1.96 1.40", "S -0.23 1.96 -1.40", "S -1.81 -0.67 1.43", "S -1.81 -0.67 -1.43", "S 1.58 -0.82 1.53", "S 1.58 -0.82 -1.53", "W 1.51 -2.67 0.00", "W 3.16 0.16 0.00", "W -1.86 -2.63 0.00", "W 1.45 3.07 0.00", "W -1.95 3.07 0.00", "W -3.59 0.28 0.00"], "next_states_found": [{"higher_by_eV": {"HSE06": 0.18}, "net_spin_μB": 1, "structure": "One Ru lies 0.09 Å along the normal and 0.39 Å sideways from a site of W, with 6 S at 2.30 (×2), 2.40, 2.46, 2.51 and 2.82 Å and 5 W at 3.00, 3.07, 3.17, 3.38 and 3.67 Å."}, {"higher_by_eV": {"HSE06": 0.24}, "net_spin_μB": 3, "structure": "One Ru lies 0.07 Å along the normal and 0.34 Å sideways from a site of W, with 6 S at 2.36 (×2), 2.39 (×2), 2.57 and 2.82 Å and 6 W at 3.04 (×2), 3.38 (×2) and 3.63 (×2) Å."}]}], "lowest_neutral_shapes_of_the_search": [{"method": "r²SCAN+rVV10, roughly, in the small cell", "above_the_lowest_eV": 0.0, "net_spin_μB": 0, "structure": "One Ru lies 0.27 Å sideways from a site of W, with 6 S at 2.35 (×2) and 2.44 (×4) Å and 6 W at 3.12 (×2), 3.29 (×2) and 3.62 (×2) Å."}, {"method": "r²SCAN+rVV10, roughly, in the small cell", "above_the_lowest_eV": 0.27, "net_spin_μB": 2, "structure": "One Ru lies 0.10 Å along the normal and 0.24 Å sideways from a site of W, with 6 S at 2.32, 2.35, 2.41, 2.43, 2.57 and 2.72 Å and 6 W at 3.12, 3.15, 3.25, 3.34, 3.53 and 3.58 Å."}, {"method": "r²SCAN+rVV10, roughly, in the small cell", "above_the_lowest_eV": 0.36, "net_spin_μB": 0, "structure": "One Ru lies 0.26 Å along the normal and 0.30 Å sideways from a site of W, with 5 S at 2.33 (×2) and 2.41 (×3) Å and 6 W at 3.08 (×2), 3.31 (×2) and 3.60 (×2) Å. From it, that site's other neighbours are 1 S at 3.26 Å."}], "run_times": ["r²SCAN+rVV10 single point in our DFT code (48 atoms): 14 s on 4 vCPUs (AMD EPYC).", "r²SCAN+rVV10 rough relaxations of the search, up to eight in turn, in our DFT code, 21 runs (48 atoms): 46 to 847 s each on 4 vCPUs (AMD EPYC 9755).", "relaxations with a learned potential, and not DFT (48 atoms): 7 s on one shared H100.", "r²SCAN+rVV10 single point in our DFT code, 7 runs (108 atoms): 31 to 178 s each on 16 vCPUs (AMD EPYC, AMD EPYC 9755, AMD EPYC 9845, Intel Xeon).", "r²SCAN+rVV10 relaxation in our DFT code, 16 runs (108 atoms): 75 to 312 s each on 16 vCPUs (AMD EPYC 9755, Intel Xeon 6975P-C).", "HSE06 single point in our DFT code (108 atoms): 100 s on 16 vCPUs (AMD EPYC).", "HSE06 relaxation in our DFT code, 17 runs (108 atoms): 12 to 40 s each on one H100.", "HSE06 search for a lower electronic state in our DFT code, 6 runs (108 atoms): 38 to 102 s each on one H100.", "r²SCAN+rVV10 search for a lower electronic state in our DFT code, 7 runs (108 atoms): 361 to 817 s each on 16 vCPUs (AMD EPYC 9755).", "screened hybrid single point in our DFT code (108 atoms): 735 s on 16 vCPUs (AMD EPYC).", "screened hybrid single point with a search for a lower electronic state in our DFT code, 5 runs (108 atoms): 40 to 105 s each on one H100.", "rev-vdW-DF2 single point in our DFT code (108 atoms): 43 s on 16 vCPUs (Intel Xeon).", "rev-vdW-DF2 relaxation with a search for a lower electronic state in our DFT code, 5 runs (108 atoms): 87 to 344 s each on 16 vCPUs (AMD EPYC 9755).", "r²SCAN+rVV10 spin–orbit single point in our DFT code (108 atoms): 14 s on one H100.", "r²SCAN+rVV10 spin–orbit single point with a search for a lower electronic state in our DFT code, 5 runs (108 atoms): 16 to 37 s each on one H100."]}